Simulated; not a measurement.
{"formula": "Sr2MgSi2O7", "space_group": "P-42_1m", "property": "relaxed structure and ground state", "method": {"name": "r²SCAN", "program": "VASP 6.6.1", "in_general": "The crystal is relaxed with density functional theory in VASP, a plane-wave PAW code, using r²SCAN, a meta-GGA functional, with spin. DFT starts from a learned potential's guess (PET-MAD or PET-OMat) where that lies near the starting structure, and from the starting structure too where the guess goes far. A few collinear magnetic orders are tried wherever a moment survives, and the relaxation keeps the starting symmetry unless such an order lowers it. All this is at 0 K, for perfectly ordered crystals, without zero-point energy, spin–orbit coupling, a Hubbard U or long-range dispersion forces. VASP gives the energies, forces and stresses, and our own optimiser moves the atoms and the cell, with the stress corrected for the finite cutoff."}, "values": {"volume_Å3_per_atom": 13.8, "density_g_per_cm3": 3.69, "formation_energy_eV_per_atom": -3.251, "cohesive_energy_eV_per_atom": 6.11, "band_gap_eV": 5.26, "least_direct_gap_eV": 5.54, "magnetic_order": "none"}, "structure": {"cell": {"a": 8.01, "c": 5.163}, "sites": [["Sr", "4e", 0.1654, 0.6654, 0.4921], ["Mg", "2a", 0, 0, 0], ["Si", "4e", 0.3612, 0.8612, 0.056], ["O", "2c", 0, 0.5, 0.8368], ["O", "4e", 0.3601, 0.8601, 0.7452], ["O", "8f", 0.0793, 0.1897, 0.802]], "relaxed_in": "r²SCAN", "starting_structure": "a measured one from the Crystallography Open Database", "before_relaxation": {"space_group": "P-42_1m", "cell": {"a": 8.011, "c": 5.164}, "sites": [["Sr", "4e", 0.1659, 0.6659, 0.4926], ["Mg", "2a", 0, 0, 0], ["Si", "4e", 0.3647, 0.8647, 0.0542], ["O", "2c", 0, 0.5, 0.842], ["O", "4e", 0.3616, 0.8616, 0.7494], ["O", "8f", 0.0788, 0.1947, 0.8111]]}}, "measured": ["Measured at 293 K: a = 8.011 Å and c = 5.164 Å (Endo et al., Inorganic Chemistry, 2010; COD 4317123). The relaxed volume is the same. In the measured cell, the relaxed fractional coordinates put every atom within 0.07 Å of its measured place."], "notes_on_the_results": {"notes": ["Relaxed Sr₂MgSi₂O₇: space group P-42_1m, 24 atoms in the primitive cell, 13.80 Å³ per atom, 3.69 g/cm³", "Neighbours: Sr has 8 O at 2.55 to 2.78 Å. Mg has 4 O at 1.94 Å [MgO₄ tetrahedron, angles 106 to 116°]. Si has 4 O (1 at 1.60, 2 at 1.63 and 1 at 1.67 Å) [SiO₄ tetrahedron, angles 103 to 117°]. O1 has 2 Si at 1.67 Å (141° apart) and 2 Sr at 2.58 Å. O2 has 1 Si at 1.60 Å and 3 Sr (1 at 2.56 and 2 at 2.74 Å). O3 has 1 Si at 1.63 Å, 1 Mg at 1.94 Å and 2 Sr at 2.55 and 2.78 Å. The shortest Mg–Si distance is 3.11 Å, Si–Si 3.14 Å, Sr–Si 3.16 Å, Sr–Sr 3.75 Å and Sr–Mg 3.92 Å.", "Formation energy: −3.251 eV per atom, from fcc Sr (space group Fm-3m, ferromagnetic in r²SCAN, unlike the real metal; the moments lower it by about 8 meV per atom), hcp Mg (space group P6_3/mmc), Si (space group Fd-3m) and O₂ molecules.", "Magnetism: no moments survive from a start with parallel spins.", "Band gap (r²SCAN): 5.26 eV, indirect, from Z to Γ. The least direct gap is 5.54 eV, at Γ."]}, "run_times": {"this_calculation": ["VASP, r²SCAN single point, 2 runs (24 atoms): 7.7 min (72 k-points) and 8.0 min (16 k-points, spin-polarised, light settings) on 4 vCPUs (AMD EPYC).", "The learned potential PET-OMat, finite-difference Hessian to precondition DFT's relaxation (24 atoms): 9 s on 4 vCPUs (Intel Xeon).", "VASP, r²SCAN relaxation (24 atoms, 16 k-points, 2 steps): 2.6 min on 16 vCPUs (Intel Xeon).", "VASP, r²SCAN single point with band energies (24 atoms, 24 k-points, bands at 51 k-points): 4.0 min on 16 vCPUs (Intel Xeon).", "Together these used 2.8 vCPU-hours."]}}